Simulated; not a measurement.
{"formula": "Cs2HfF6", "space_group": "P-3m1", "property": "the optical frequencies, with the atoms that move in each", "method": {"name": "lattice dynamics at Γ, starting from the crystal as relaxed in MS2", "program": "VASP 6.6.1", "run_in": "MS2", "as_run": ["VASP calculated the vibrations at Γ from displacements in MS2, for the relaxed crystal."], "in_general": "The harmonic frequencies at the zone centre of the primitive cell are calculated in the ground state's own method and magnetic order, for a metal or an insulator. They leave out the longitudinal shift, anharmonicity and the rest of the zone, so they can't show that a crystal is stable. Against 15 or more crystals' measurements, r²SCAN's and HSE06's highest frequency was typically 2 or 3% off, more if soft. Our DFT code gives the force constants, or VASP the forces on displaced atoms, from which our own scripts take them. The scripts impose the crystal's symmetry and the acoustic sum rule, and find the modes."}, "notes": ["VASP calculated the vibrations at Γ from displacements in MS2, for the relaxed crystal."], "values": {"lowest_optical_vibration_at_Γ_in_cm⁻¹": 52, "highest_vibration_at_Γ_without_the_longitudinal_shift_in_cm⁻¹": 589}, "structure": {"cell": {"a": 6.386, "c": 5.041}, "sites": [["Cs", "2d", "1/3", "2/3", 0.3043], ["Hf", "1a", 0, 0, 0], ["F", "6i", 0.1509, 0.8491, 0.7804]], "relaxed_in": "MS2", "starting_structure": "a measured one from the Crystallography Open Database"}, "notes_on_the_results": {"notes": ["Optical vibrations at Γ in cm⁻¹, each with the element that has the largest share of its kinetic energy: 52 (100% Cs), 57 (52% Cs), 63 (×2, 53% Cs), 63 (100% F), 70 (×2, 53% F), 72 (×2, 52% Cs), 130 (×2, 100% F), 147 (100% F), 162 (75% F), 196 (×2, 73% F), 231 (×2, 100% F), 241 (100% F), 471 (86% F), 476 (×2, 84% F), 483 (×2, 100% F), 589 (100% F). In a polar crystal these are the transverse frequencies.", "Each element's frequency in cm⁻¹, if one of its atoms moved in every primitive cell, all in step, with the other atoms held, as a root mean square over sites and directions: Cs 56, Hf 214 and F 307. The root mean square of all the frequencies at Γ, with the three acoustic ones as zero, is 262 cm⁻¹."]}, "run_times": {"this_calculation": ["VASP, MS2 forces in one displaced cell for Γ phonons, 8 runs (9 atoms, 60 k-points): 58 s to 2.4 min each on 16 vCPUs, summing to 12 min."]}}